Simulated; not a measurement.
{"formula": "Mo3SCl7", "space_group": "P3m1", "property": "effective masses", "method": {"name": "r²SCAN+U+rVV10 without spin–orbit coupling or phonons, as the bare bands' conductivity masses, averaged over each edge's carriers at 300 K", "program": "The DFT code and BoltzTraP2 26.3.1", "known_error": "We have no test on magnets, whose masses depend strongly on the functional and the U."}, "notes": ["A carrier's mass is the harmonic mean over directions.", "The distance to the next band is the least at one k-point, among the states within 0.1 eV of the edge.", "The masses are averaged over magnetic domains.", "A density-of-states mass is that of one band with both spins which would hold as many carriers.", "The moments are held in their order, which a real crystal may have lost at 300 K. Another order, even of nearly the same energy, can halve or double a heavy mass.", "These masses can depend strongly on the U, and with the same U two codes differed by a quarter in one of our tests. Real carriers in such a crystal may hop as small polarons, which are left out.", "Coordinates of k are in the reciprocal axes of the conventional cell.", "The remaining notes are on the crystal's structure and ground state.", "r²SCAN+U+rVV10 can choose the wrong magnetic order, or give one to a crystal that really has none."], "caution": "Some of these results are doubtful; see the notes after them.", "values": {"electron_mass_mₑ": 1.8, "electron_masses_by_direction_mₑ": {"in the ab plane": 1.2, "along c": 42}, "electron_density_of_states_mass_mₑ": 3.8, "effective_density_of_conduction_states_at_300_K_per_cm3": 1.8e+20, "conduction_bottom_at": "near k = (0, 0.49, 0.28)", "distance_to_the_next_conduction_band_of_its_spin_eV": 0.17, "distance_to_the_conduction_bottom_of_the_other_spin_eV": 0.02, "hole_mass_mₑ": 1.9, "hole_masses_by_direction_mₑ": {"in the ab plane": 1.8, "along c": 2.1}, "hole_density_of_states_mass_mₑ": 1.2, "effective_density_of_valence_states_at_300_K_per_cm3": 3.3e+19, "valence_top_at": "L", "distance_to_the_next_valence_band_of_its_spin_eV": 0.25, "distance_to_the_valence_top_of_the_other_spin_eV": 0.39}, "structure": {"cell": {"a": 7.195, "c": 5.824}, "sites": [["Mo", "3d", 0.1625, 0.8375, 0], ["S", "1a", 0, 0, 0.2379], ["Cl", "1b", "1/3", "2/3", 0.7462], ["Cl", "3d", 0.4958, 0.5042, 0.2333], ["Cl", "3d", 0.8372, 0.1628, 0.7557]], "relaxed_in": "r²SCAN+U+rVV10 (U = 2.7 eV on Mo)", "starting_structure": "a calculated one, made by putting other elements into a structure from the Materials Project or the Crystallography Open Database and relaxing it with the learned potential PET-OMat"}, "ground_state": {"method": "r²SCAN+U+rVV10", "program": "dft", "energy_above_hull_meV_per_atom": 18, "magnetic_order": "ferrimagnetic", "kind_of_order_is_decided_in_this_method": false}, "notes_on_the_results": {"notes": ["HSE06 puts the conduction bottom at M, so the electrons' masses may differ from these.", "The remaining notes are on the crystal's structure and ground state.", "The crystal's relaxation moved far from the starting structure.", "The magnetic order is undecided, since most of the net moment is that of Mo spins, alone or in chains or layers, on which the other spins' couplings largely cancel, and no order was obtained that differs only in that these alternate.", "In its magnetic order, a distortion strains the crystal by up to 1.5% and shifts atoms by up to 0.04 Å, which is averaged out in the structure that is given.", "A U works against bonds between atoms of Mo or W, and favours moments in their place. In this crystal, atoms of Mo or W have moments, and their polyhedra share edges or faces. Not all such neighbours really bond. But if these do, their moments, their couplings and the gap may be false, and a form with shorter bonds may be more stable.", "The gap in r²SCAN+U+rVV10 may be too narrow, but a U on Mo or W can also open a gap in a crystal that is really a metal."]}, "run_times": {"this_property": ["r²SCAN+U+rVV10 single point with band energies, 6 runs (11 atoms, 160 k-points, spin-polarised): from 26 s (bands at 320 k-points) to 73 s (bands at 286 k-points) on 16 vCPUs, summing to 4.2 min.", "BoltzTraP2, band interpolation and Boltzmann transport (11 atoms, 9 bands, 575 irreducible k-points): 7 s on 4 vCPUs (AMD EPYC).", "Together these used 67 vCPU-minutes."]}}